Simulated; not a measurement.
{"formula": "Pt3Te2", "space_group": "C2/c", "property": "plasma frequency and Fermi velocity", "method": {"name": "r²SCAN", "program": "The DFT code and BoltzTraP2 26.3.1", "known_error": "In our tests on 28 metals, its plasma frequencies missed the measured ones by 13% in the median and were mostly too high, most of all in the magnets Fe and FeSn, at 1.7 and 2.6 times the measured."}, "notes": ["BoltzTraP2 interpolated the bands from 6049 irreducible k-points. The sums over the Fermi surface are at 300 K, without spin–orbit coupling. The plasma frequency is Drude's, unscreened. All electrons are taken to have one mean free path λ, which isn't calculated. Correlations that make electrons heavier are left out."], "caution": "The crystal's structure or ground state is in some doubt; see the notes after the results.", "values": {"plasma_frequency_eV": 3.5, "rms_fermi_velocity_1e5_m_per_s": 4.85, "resistivity_times_mean_free_path_1e-16_ohm_m2": 20.7, "lowest_plasma_frequency_eV": 3.07, "highest_plasma_frequency_eV": 4.18, "resistivity_times_mean_free_path_along_best_axis_1e-16_ohm_m2": 15.6, "resistivity_times_mean_free_path_along_worst_axis_1e-16_ohm_m2": 25.0}, "structure": {"cell": {"a": 11.681, "b": 6.782, "c": 5.287, "beta": 106.84}, "sites": [["Pt", "4e", 0, 0.0989, 0.25], ["Pt", "8f", 0.1149, 0.4211, 0.1064], ["Te", "8f", 0.1521, 0.2005, 0.7079]], "relaxed_in": "r²SCAN", "starting_structure": "a calculated one from the Alexandria database"}, "ground_state": {"method": "r²SCAN", "program": "dft", "energy_above_hull_meV_per_atom": 106, "magnetic_order": "none"}, "notes_on_the_results": {"notes": ["The plasma frequency is 4.18 eV at 27° from the normal to the ab plane, 3.15 along b and 3.07 at 6° from [10−1], with a root mean square of 3.50. On their own k-mesh, these sums have 0.40 states per eV and atom at the Fermi level.", "The resistivity times λ is 15.6 × 10⁻¹⁶ Ω m² at 27° from the normal to the ab plane, 24.3 at 6° from [10−1] and 25.0 along b, with a harmonic mean of 20.7.", "The remaining notes are on the crystal's structure and ground state.", "Another structure of this formula, one from Alexandria in space group R32, lies 63 meV per atom below the crystal."]}, "run_times": {"this_property": ["r²SCAN single point with band energies, 14 runs (10 atoms, 252 k-points): from 16 s (bands at 121 k-points) to 36 s (bands at 1,210 k-points) on 16 vCPUs (AMD EPYC), summing to 6.1 min.", "BoltzTraP2, band interpolation and Boltzmann transport, 4 runs (10 atoms, 4 bands): from 3 s (121 irreducible k-points) to 27 s (2,346 irreducible k-points) on 4 vCPUs (AMD EPYC), summing to 39 s.", "BoltzTraP2, band interpolation and Boltzmann transport (10 atoms, 4 bands, 6,049 irreducible k-points): 79 s on 32 vCPUs (Intel Xeon).", "Together these used 2.4 vCPU-hours."]}}